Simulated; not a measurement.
{"property": "adsorption energy", "adsorbate": "Si(nPr)Cl3", "adsorbate_name": "trichloro(propyl)silane", "adsorbate_formula": "C3H7Cl3Si", "surface": "bare W(110)", "series": ["Adsorption of Si(nPr)Cl3 on the close-packed faces of bare metals, changing the metal", "Adsorption of Si(nPr)Cl3 on the metals, nitrides and oxides that meet in selective deposition, changing the surface"], "definition": "The energy of the slab with one adsorbate, less those of the relaxed clean slab and the free adsorbate, so that a negative one means binding. It has no zero-point, thermal or spin–orbit term.", "method": "Plane-wave PAW DFT, with a dipole correction and Gaussian smearing of 0.2 eV, extrapolated to none. r²SCAN+rVV10 relaxed the slabs at a cutoff of 570 eV with a Γ-centred 3×3 mesh. rev-vdW-DF2 and vdW-DF2 each relaxed the lowest structure and its references again, with no search of its own (so a looser form may be lower in it) and with the slab scaled to its own lattice, at 510 eV (570 for vdW-DF2). The free adsorbate is in a box, at Γ with 0.01 eV of smearing, relaxed from a conformer that the learned potential OrbMol chose. The DFT code's cutoffs are the middle of a smooth edge, and its single points have its search for lower electronic states. The slab's runs have no spin.", "slab": "The slab was cut from the bulk crystal, with 4 atomic layers. The lowest 2 are held at the bulk's places. Its cell has 64 W, and one adsorbate on one side, which is 0.88 per nm².", "search": "The learned potential PET-MAD with D3 and another learned potential proposed poses from 240 starts and 48 further moves. DFT took a few steps in 13 trials, and went on to relax 6. The search was for the whole molecule, and didn't look for its reactions, whose products may lie much lower. Starts were put in contact, so a barrier may lie between the gas and a structure here.", "known_errors": "Against 16 measured energies of NH₃ and small organic molecules on Cu, Ag, Au and Pt, r²SCAN+rVV10 failed our check. It missed them by 0.22 eV on average (31% of their mean), always binding too strongly, and changes between like cases by 0.22 eV (42%). The other methods' errors in the energies were 11% in rev-vdW-DF2, 34% in vdW-DF2 and 55% in RPBE (4 cases). None of those adsorbates had Cl or Si. Against the RPA on its own structures, on Cu, Ru, Mo and TiN, r²SCAN+rVV10 bound molecules more strongly by 0.42 eV on average (44%, in 38 cases), and atoms and radicals by 0.45 eV (12%, in 17). rev-vdW-DF2 did so by 21% and 13%. In 70 random cases, two searches that were at least as thorough as this one differed by over 0.05 eV in five (by up to 1.2 eV, or about 50%), and in a sixth only one of them found a minimum with the molecule whole. So a lower structure is missed in a few per cent or more. In 25 cases, 1.3 to 2 times the area moved the energy by 0.02 eV on average (1%), and 0.19 at most. On ten metallic faces two more held layers moved CO's and O's energies by 0.06 eV on average (2%), and by 0.13 at most.", "adsorption_energy_eV": {"r²SCAN+rVV10": -1.0, "rev-vdW-DF2": -0.84, "vdW-DF2": -0.55}, "agreement": "The 3 functionals agree on the sign. They span 0.45 eV, or 45% of r²SCAN+rVV10's value.", "lower_product_from_another_start": {"about": "So in r²SCAN+rVV10 the whole adsorbate is at best metastable. The barrier to this wasn't calculated and may be high, and other products may lie lower.", "binding": "It is split into C3H7Si (bonded to the surface's W) and 3 × Cl (bonded to the surface's W). Within the adsorbate 3 Si–Cl bonds opened.", "energy_from_the_same_zero_eV": {"r²SCAN+rVV10": -5.73, "rev-vdW-DF2": -5.18, "vdW-DF2": -3.71}}, "log10_of_the_desorption_rate_per_s": {"about": "Only an estimate, which takes the binding energy for the barrier. Its prefactor of 1e16 per second is assumed, and could be off by two or three powers of ten. Each 0.1 eV of error in the energy is about another, and r²SCAN+rVV10 mostly binds too strongly, so the true rate is probably higher, and may lie outside the range. A reaction may come first.", "150 °C": {"r²SCAN+rVV10": 4, "range_over_the_functionals": [4, 9]}, "300 °C": {"r²SCAN+rVV10": 7, "range_over_the_functionals": [7, 11]}}, "in_r²SCAN+rVV10": {"geometry": {"about": "A bond here is a distance within 0.4 Å of the sum of two covalent radii, or 0.3 Å with H.", "binding": "2 of its Cl are each bonded to 1 W of the surface.", "bonds_to_the_surface": {"adsorbate Cl (which had bonds to 1 Si) to surface W": {"ang": [2.72, 2.75], "bond_index_ICOBI": [0.21, 0.2]}}, "height_of_its_lowest_Cl_over_the_outermost_W_ang": 2.76, "its_most_changed_bonds_free_and_adsorbed_ang": {"Si–Cl": [[2.04, 2.079], [2.041, 2.078], [2.042, 2.037]]}, "largest_move_in_the_slab_but_for_H_ang": {"W": 0.06}, "shortest_distance_to_its_periodic_images_ang": 4.62}, "parts_of_the_energy_eV": {"straining_the_slab": 0.08, "straining_the_adsorbate": 0.06, "between_its_periodic_images_without_the_slab": -0.02, "joining_the_two_in_those_shapes": -1.12}, "rVV10's_term_within_the_whole_eV": -0.66, "bader_charges_e": {"net_on_the_adsorbate's_atoms": -0.12, "at_its_closest_bonds_before_and_after": {"adsorbate Cl (which had bonds to 1 Si)": [-0.78, -0.79], "surface W": [-0.06, 0.07]}}, "dipole_of_the_free_adsorbate_debye": 2.16, "work_function_clean_and_covered_eV": [4.99, 4.06], "d_band_centre_of_the_clean_site_from_the_fermi_level_eV": {"W": 0.0}, "structure": {"about": "In Å, from the slab's nearest atom, with z along the outward normal.", "cell_ang": [[10.951, 0.0, 0.0], [-3.65, 10.325, 0.0], [0.0, 0.0, 28.0]], "adsorbate": ["Si -1.35 0.90 3.69", "C 0.94 -2.61 3.96", "C -0.30 -1.72 3.93", "C 0.07 -0.26 3.62", "H 1.64 -2.30 4.73", "H 1.46 -2.57 3.00", "H 0.66 -3.65 4.14", "H -0.99 -2.08 3.17", "H -0.82 -1.77 4.89", "H 0.55 -0.20 2.62", "H 0.82 0.12 4.32", "Cl -3.05 0.12 2.79", "Cl -1.89 1.28 5.62", "Cl -0.95 2.74 2.83"], "nearest_atoms_of_the_slab": ["W 0.00 0.00 0.00", "W -2.75 0.00 0.09", "W -0.92 2.59 0.08", "W 0.90 -2.57 0.02", "W -1.84 -2.58 0.01", "W 2.72 0.01 0.02", "W 3.64 -2.57 0.02", "W -5.51 0.00 0.00", "W -3.68 2.61 -0.01", "W -1.83 5.19 0.01"]}}, "as_the_other_functionals_relaxed_it": {"rev-vdW-DF2": {"lattice_longer_by_percent": 0.3, "bond_from_its_Cl_to_W_ang": 2.72}, "vdW-DF2": {"lattice_longer_by_percent": 2.7, "binding": "No atom of it is within bonding distance of the surface, and it has no ordinary hydrogen bond.", "distance_from_its_Cl_to_W_ang": 3.46}}, "orbital_levels_from_the_vacuum_eV": {"about": "An empty level within 1.2 eV of the vacuum is left out.", "r²SCAN+rVV10": {"free_adsorbate": {"highest_filled": -7.87}}}, "runs_below": "They are those on the slab with its adsorbate, and any that ran out of memory. The references' had like inputs, and are left out with their warnings. The first steps were stopped after six on purpose, which the DFT code can call a failure.", "run_times": ["relaxations with a learned potential, and not DFT (78 atoms): 38 s on one shared H100.", "search for poses with the learned potential PET-MAD-S 1.6.0 and D3 (78 atoms): 640 s on 16 vCPUs (AMD EPYC).", "r²SCAN+rVV10 first steps from several poses in the DFT code, 4 runs (78 atoms): 891 to 1,551 s each on 8 vCPUs (AMD EPYC).", "r²SCAN+rVV10 relaxation, 4 runs (78 atoms): 186 to 2,988 s each on 8 vCPUs (AMD EPYC).", "run in the DFT code that needed more memory, 4 runs: 263 to 547 s each on 8 vCPUs (AMD EPYC).", "r²SCAN+rVV10 single point (78 atoms): 436 s on 16 vCPUs (AMD EPYC).", "r²SCAN+rVV10 single point, 2 runs (78 atoms): 449 to 455 s each on 8 vCPUs (AMD EPYC).", "rev-vdW-DF2 relaxation, 2 runs (78 atoms): 380 to 612 s each on 8 vCPUs (AMD EPYC).", "rev-vdW-DF2 single point, 2 runs (78 atoms): 131 to 191 s each on 8 vCPUs (AMD EPYC).", "vdW-DF2 relaxation, 2 runs (78 atoms): 512 to 971 s each on 16 vCPUs (AMD EPYC, Intel Xeon).", "vdW-DF2 single point, 2 runs (78 atoms): 87 to 104 s each on 16 vCPUs (AMD EPYC)."]}